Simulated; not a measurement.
{"formula": "CaSnSi4O10", "space_group": "P4/ncc", "property": "spin–orbit splittings at the band edges", "method": {"name": "r²SCAN with spin–orbit coupling", "program": "dft", "known_error": "In our tests on 11 semiconductors with no atom heavier than tellurium, r²SCAN's split-off energies were typically 5% under the measured ones (in Carrier and Wei, arXiv:cond-mat/0403409), while its gaps are usually too narrow, and its spin splittings have had only one test against measurement (Sakano et al., arXiv:1205.3005)."}, "notes": ["The bands, and so the gap, were made self-consistent with spin–orbit coupling, with no atom moved.", "The crystal has an inversion, which with time reversal keeps every level twofold, so no band's spins are split.", "The remaining notes are on the crystal's structure and ground state.", "The gap in r²SCAN is typically 20 to 30% too narrow, by our tests."], "structure": {"origin_choice": 2, "cell": {"a": 7.413, "c": 15.901}, "sites": [["Ca", "4b", 0.75, 0.25, 0], ["Sn", "4c", 0.25, 0.25, 0.0371], ["Si", "16g", 0.0035, 0.5876, 0.1529], ["O", "8f", 0.5543, 0.4457, 0.25], ["O", "16g", 0.0019, 0.1952, 0.8647], ["O", "16g", 0.0134, 0.6487, 0.4129]], "relaxed_in": "r²SCAN", "starting_structure": "a calculated one from the Materials Project"}, "values": {"r²SCAN_gap_without_the_coupling_eV": 3.91, "r²SCAN_gap_with_the_coupling_eV": 3.89, "valence_top_at": "M", "conduction_bottom_at": "Γ", "valence_spin_splitting_meV": 0, "valence_spin_splitting_coefficient_α_eV_Å": 0, "conduction_spin_splitting_meV": 0, "conduction_spin_splitting_coefficient_α_eV_Å": 0}, "ground_state": {"method": "r²SCAN", "program": "dft", "energy_above_hull_meV_per_atom": 56, "magnetic_order": "none"}, "notes_on_the_results": {"notes": ["Without the coupling, neither edge is a threefold level that lies clear of the other bands, so no split-off energy is given."]}, "run_times": {"this_property": ["r²SCAN+SOC single point with band energies (64 atoms, 18 k-points, with a search for the band edges over many further k-points): 67 s on 16 vCPUs (Intel Xeon)."]}}